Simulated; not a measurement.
{"formula": "LuFeO3", "space_group": "P6_3cm", "property": "band gap and magnetic moments under pressure", "method": {"name": "r²SCAN+U (U = 2.5 eV on Fe), from cells of slightly less and more volume with the shape and atoms relaxed, at 0 K", "program": "dft", "known_error": "In our tests of r²SCAN on nine mostly stiff crystals without moments, the gap's dE/d ln V was on average 1.0 eV from the measured one and its dE/dP 7 meV per GPa, though a soft crystal's error per GPa can be many times that, and those tests say nothing of a magnet's slopes."}, "notes": ["The remaining notes are on the crystal's structure and ground state.", "In our tests on oxides, the gap in r²SCAN with a U missed measured ones by 0.5 eV on average, and was about as often too wide as too narrow.", "r²SCAN+U can choose the wrong magnetic order, or give one to a crystal that really has none."], "caution": "Some of these results are doubtful; see the notes after them.", "values": {"gap_slope_with_pressure_meV_per_GPa": -2.1, "gap_slope_with_log_volume_eV": 0.37, "least_direct_gap_slope_with_log_volume_eV": 0.45, "log_moment_slope_with_log_volume": 0.09, "hydrostatic_bulk_modulus_GPa": 178}, "structure": {"cell": {"a": 5.966, "c": 11.722}, "sites": [["Lu", "2a", 0, 0, 0], ["Lu", "4b", "1/3", "2/3", 0.0439], ["Fe", "6c", 0.334, 0, 0.2759], ["O", "2a", 0, 0, 0.3003], ["O", "4b", "1/3", "2/3", 0.2555], ["O", "6c", 0.3044, 0, 0.1105], ["O", "6c", 0.3621, 0, 0.4397]], "relaxed_in": "r²SCAN+U (U = 2.5 eV on Fe)", "starting_structure": "a calculated one from the Materials Project"}, "ground_state": {"method": "r²SCAN+U", "program": "dft", "energy_above_hull_meV_per_atom": 0, "band_gap_eV": 1.91, "magnetic_order": "antiferromagnetic"}, "notes_on_the_results": {"notes": ["With 2% less and more volume (steps of 0.02 in ln V), and the shape and atoms relaxed, in the same magnetic order, the pressure changes by +3.69 and −3.41 GPa, which is a bulk modulus of 178 GPa. Each 1% of volume changes a by 0.38% and c by 0.23%.", "The r²SCAN+U gap changes by −9 meV when squeezed and by +6 meV when stretched, so dE/d ln V is 0.37 eV and dE/dP is −2.1 meV per GPa.", "The least direct gap changes by −10 meV when squeezed and by +8 meV when stretched, so its dE/d ln V is 0.45 eV and its dE/dP is −2.5 meV per GPa.", "The integral of the spin density's size, which is 0.93 μB per atom, changes by −0.19% when squeezed and by +0.18% when stretched, so d ln m/d ln V is 0.09.", "A slope of under 1 eV in the volume is within the method's error, so even its sign is unsure.", "The remaining notes are on the crystal's structure and ground state.", "In rougher runs, whose k-points may differ, another magnetic order lies only 0.1 meV per Fe above the one that is given, and has a gap in r²SCAN+U that is about 0.3 eV narrower.", "A non-collinear magnetic order, of which none was calculated, is likely to be lower.", "In its magnetic order, a distortion shifts atoms by up to 0.02 Å, which is averaged out in the structure that is given."]}, "run_times": {"this_property": ["r²SCAN+U relaxation in a fixed cell, 6 runs (60 atoms, 60 k-points, spin-polarised): from 3.2 min (4 steps) to 5.4 min (5 steps) on 16 vCPUs (Intel Xeon), summing to 24 min.", "r²SCAN+U single point with band energies, 3 runs (60 atoms, 60 k-points, bands at 72 k-points, spin-polarised): 4.2 to 9.3 min each on 16 vCPUs, summing to 21 min.", "Together these used 12 vCPU-hours."]}}